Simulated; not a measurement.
{"formula": "ZrCu4Si2", "space_group": "P4_2/mnm", "property": "relaxed structure and formation energy", "method": {"name": "r²SCAN", "program": "dft", "known_error": "On alloys and other crystals with few anions or none in our tests, it missed measured formation enthalpies by 0.05 eV per atom and volumes by 1.5% on average. Its competing phases and elements may have used any of our builds. Put on one zero, their energies agreed within 0.13 meV per atom in nine of ten, but about one magnetic run in fifty ended in another state."}, "notes": ["A learned potential took the relaxation's first steps, and DFT finished it. No distortion of lower symmetry was looked for, except any that an order of spins or orbitals brings, so the crystal may be unstable against one.", "The hull is built from a list of measured and predicted phases of these elements, in the same method. Most of those were relaxed by a learned potential and then loosely by DFT, which in a few left the potential's cell as it was.", "In our tests the cohesive energies of 22 transition metals missed by 0.4 eV per atom on average, and a compound carries its elements' errors in proportion.", "The states at the Fermi level are averaged over about 0.1 eV.", "The formation energy is relative to ω-Zr (lower in r²SCAN than its usual form), fcc Cu and diamond Si.", "Our list of phases has no other structure of this formula, so none was compared."], "structure": {"cell": {"a": 7.042, "c": 3.788}, "sites": [["Zr", "2a", 0, 0, 0], ["Cu", "8i", 0.1564, 0.5927, 0], ["Si", "4f", 0.2851, 0.2851, 0]], "relaxed_in": "r²SCAN", "before_relaxation": {"source": "a calculated one from the Alexandria database", "space_group": "P4_2/mnm", "cell": {"a": 7.117, "c": 3.805}, "sites": [["Zr", "2a", 0, 0, 0], ["Cu", "8i", 0.1576, 0.5919, 0], ["Si", "4f", 0.285, 0.285, 0]]}}, "values": {"formation_energy_eV_per_atom": -0.387, "energy_above_hull_meV_per_atom": 0, "cohesive_energy_eV_per_atom": 4.76, "band_gap_eV": 0.0, "states_at_fermi_level_per_eV_per_atom": 0.33, "unenhanced_sommerfeld_coefficient_mJ_per_K2_per_mol_of_atoms": 0.79, "density_g_per_cm3": 7.1, "volume_Å3_per_atom": 13.42, "magnetic_order": "none", "dimensions_of_bonding": 3, "is_polar": false, "nearest_neighbours_Å": {"Cu–Si": 2.35, "Zr–Si": 2.84}, "neighbours": {"Zr": "6 Si (2 at 2.84 and 4 at 2.86 Å), 12 Cu (4 at 3.07 and 8 at 3.14 Å) and 2 Zr at 3.79 Å", "Cu": "3 Si (1 at 2.35 and 2 at 2.37 Å), 6 Cu (1 at 2.50, 1 at 2.56 and 4 at 2.62 Å) and 3 Zr (1 at 3.07 and 2 at 3.14 Å)", "Si": "6 Cu (2 at 2.35 and 4 at 2.37 Å) and 3 Zr (1 at 2.84 and 2 at 2.86 Å)"}, "shortest_distances_of_other_pairs_Å": {"Si–Si": 3.79}, "lowest_mixture_of_other_formulas": [{"formula": "Zr3Cu4Si4", "space_group": "Immm", "share_of_atoms": 0.524, "formation_energy_eV_per_atom": -0.621, "structure_is_from": "the Materials Project"}, {"formula": "Cu4Si", "space_group": "P2_13", "share_of_atoms": 0.476, "formation_energy_eV_per_atom": -0.081, "structure_is_from": "our own calculations"}], "energy_above_that_mixture_meV_per_atom": -24}, "notes_on_the_results": {"notes": ["The relaxed crystal is itself among the listed phases, one from Alexandria.", "No lower state came from starting with parallel or opposed spins."]}, "run_times": {"relaxation_and_ground_state": ["The learned potential PET-MAD, first guess at the structure, which DFT may not use (14 atoms): 21 s on 4 vCPUs (AMD EPYC).", "r²SCAN single point, 8 runs (14 atoms): from 10 s (48 k-points, spin-polarised) to 22 s (450 k-points) on 4 vCPUs (AMD EPYC), summing to 2.0 min.", "r²SCAN single point, 4 runs (spin-polarised, light settings): from 9 s (14 atoms, 225 k-points) to 25 s (28 atoms, 96 k-points) on 16 vCPUs (AMD EPYC), summing to 75 s.", "r²SCAN relaxation, 2 runs (14 atoms): 12 s (450 k-points, 4 steps) and 16 s (192 k-points, 5 steps) on 16 vCPUs (AMD EPYC).", "r²SCAN single point with band energies (14 atoms, 224 k-points, bands at 138 k-points): 12 s on 16 vCPUs (AMD EPYC).", "Together these used 40 vCPU-minutes."]}}